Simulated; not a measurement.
{"fragment": "Rh(MeCp)(chd)", "formula": "RhC12H15", "covered_by": "NH*, 9 in the cell, or 5.7 a nm²", "abbreviations": {"MeCp": "methylcyclopentadienyl, C6H7", "chd": "1,3-cyclohexadiene, C6H8"}, "face": "Rh(111)", "about": "Part of a network of reactions for the thermal atomic layer deposition of Rh on itself. The slab was cut from the crystal at rev-vdW-DF2's lattice (a = 3.811 Å), and is 6.6 Å thick, with its lowest 50% of atoms held. In rev-vdW-DF2's tests of this slab with Cl, CO and an adatom, a finer k-mesh than the energies' moved an energy of adsorption by up to 0.01 eV (0.6%), a wider cell (where the site was the same) by 0.04 eV (2.1%), and more held layers by 0.06 eV (3.0%), where the percentages are of those energies' mean size. The clean slab has no moment in rev-vdW-DF2, but r²SCAN+rVV10 has a magnetic state that is 3 meV an atom lower, which isn't used.", "method": "Plane-wave PAW DFT in our DFT code. rev-vdW-DF2 made the structures and vibrations, from starts that learned potentials proposed, and r²SCAN+rVV10, optB88-vdW and RPBE are single points on those structures. optB88-vdW is close kin to rev-vdW-DF2, so their agreement shows little. RPBE has no dispersion, so it binds large fragments too weakly, to the slab and to each other. A star marks what is adsorbed. Energies are electronic, with no zero-point energy unless they say so. PET-MAD ran with D3 dispersion. The slab is Rh100, with its lowest 50 atoms held, in a cell of 1.57 nm² by 30 Å, with a dipole correction. Its k-mesh is 2×2 shifted for structures and 3×3 for energies, which are extrapolated from a Gaussian smearing of 0.2 eV. Each energy had a search for lower electronic states. rev-vdW-DF2's also tested for a magnet, and the other methods have spin only where it found one. In a bond or a structure the slab's atoms are marked (s) and the layer's (l), and z is from the slab's highest atom under the layer alone. Atoms count as bonded within 1.22 times the sum of their covalent radii plus 0.1 Å, and hollows of different stacking aren't told apart. Wavenumbers are with the slab held still, so by the reduced mass the stretch of a bond to one of its atoms is too low, by up to about half where that atom is much the lighter. The layer is held still too, so the stretch of a heavy atom's bond to one of its light atoms can be several times too low. The layer's copies are spectators, and whatever the equation names is added to them. Every structure has that same count, which stay whole on the slab but are arranged anew, and its energy is taken against the layer alone, as its own search arranged it, which needn't be the lowest way. What is added can squeeze the spectators into the rest of a small cell, which can cost more than on a wide face at this coverage. Only a metal atom that is added, bare or in a complex, may bond to spectators, and not if one of its ligands is their like. Any other bond to one counts as another species, and so as another step. Whether such a layer would form, or last at a process's temperature, isn't tested here.", "the_layer_alone_in_rev-vdW-DF2": {"copies_by_their_bonds": {"N to 3 Rh": 9}}, "known_errors": ["Against 9 binding energies of H, O and small molecules on Ru, Rh and Ir, derived from measurements, the mean absolute error was 0.33 eV (29% of the mean size) in rev-vdW-DF2, 0.49 (43%) in r²SCAN+rVV10, 0.33 (29%) in optB88-vdW and 0.29 (25%) in RPBE. In rev-vdW-DF2, all of them were too strong. RPBE's error is mostly that of NH₃ and two alkanes, which it binds too weakly or not at all. In rev-vdW-DF2, 7 differences between them of over 0.2 eV (0.61 on average) were 25% off, and 100% had the right sign. So rev-vdW-DF2 missed our pass mark (0.2 eV and 25%, with differences under 50% off and 85% right in sign). Trends between faces are barely tested. No measured case had a halogen, a precursor or a large ligand, or was on Mo or a compound.", "In all 26 whole reactions that were checked against tabulated enthalpies (of metal halides, carbonyls and RuO₄), all four methods put the way from the gaseous precursor to the film too far uphill, by a mean 1.6 to 1.9 eV a molecule (47% to 57% of the mean size). Their spread doesn't show this error, and how it's shared among the steps is unknown.", "That check is of clean faces. Among spectators only two values were checked, water's binding among O on Ru and CO's barrier to burning among O on Rh (with 0.44 of a layer, against the measured 0.5), and the mean absolute error was 0.18 eV (20% of the mean size) in rev-vdW-DF2, 0.33 (37%) in r²SCAN+rVV10, 0.18 (21%) in optB88-vdW and 0.27 (30%) in RPBE. These are too few for a pass.", "A lower arrangement may exist. A fragment that is no step's reactant has seldom had such a start.", "Of 161 random states and tops on covered faces, a search twice as long from another seed found one lower by over 0.1 eV for 29 (18%), by 1.12 eV at most, and only a higher one for 25. It found one for 1 of the 2 that had none.", "In 14 random cases with no spin in the narrower cells, VASP's r²SCAN+rVV10 gave the saddles' heights over their two ends within 0.008 eV of this program's on average (1.0% of their mean size), and 0.04 eV at worst."], "search": "The learned potential PET-MAD relaxed 56 starts, and then 32 changes to the lowest. The starts brought the free molecule down onto the layer or into a hole in it, or took its poses from the clean face, so a lower form may lie behind a barrier. Another learned potential relaxed the lowest again. DFT relaxed 6 of the proposed structures. The given state is from one that was taken from the path of a step.", "reaction": "Rh(MeCp)(chd)(g) → Rh(MeCp)(chd)*", "its_energy_eV": {"covered": {"rev-vdW-DF2": -0.93, "r²SCAN+rVV10": -1.15, "optB88-vdW": -1.13, "RPBE": 0.38, "range": "1.53 eV, 170% of their mean size (0.22 eV without RPBE)", "signs": "differ, but only by RPBE's"}, "clean": {"rev-vdW-DF2": -1.35, "r²SCAN+rVV10": -1.73, "optB88-vdW": -1.36, "RPBE": 0.51}}, "rise_from_the_clean_face_eV": {"rev-vdW-DF2": 0.42, "r²SCAN+rVV10": 0.59, "optB88-vdW": 0.23, "RPBE": -0.14, "range": "0.73 eV, 212% of their mean size (0.36 eV without RPBE)", "signs": "differ, but only by RPBE's"}, "in_rev-vdW-DF2": {"bonded": "no bond to the slab", "bonded_on_the_clean_face": "C to 1 Rh (×4)", "bonds_to_the_slab_Å": "none, and the nearest contact is 2.49 Å", "own_bonds_Å": {"Rh1–C6": 2.23, "C2–C6": 1.5, "Rh1–C7": 2.27, "C6–C7": 1.43, "Rh1–C9": 2.25, "C7–C9": 1.43, "Rh1–C11": 2.23, "C9–C11": 1.44, "Rh1–C13": 2.23, "C6–C13": 1.44, "C11–C13": 1.43, "Rh1–C15": 2.1, "Rh1–C17": 2.1, "C15–C17": 1.44, "Rh1–C19": 2.17, "C17–C19": 1.44, "C19–C21": 1.51, "C21–C24": 1.54, "Rh1–C27": 2.18, "C15–C27": 1.43, "C24–C27": 1.51}, "bader_charge_e": -0.0, "bader_charges_e": {"Rh1": 0.44, "C2": 0.05, "C6": -0.08, "C7": -0.09, "C9": -0.1, "C11": -0.12, "C13": -0.13, "C15": -0.1, "C17": -0.1, "C19": -0.08, "C21": 0.04, "C24": 0.04, "C27": -0.08}, "work_function_eV": {"the_layer_alone": 3.68, "with_it": 3.47}, "wavenumbers_cm-1": "24 36 41 50 56 62 81 107 132 156 176 208 254 297 322 346 356 369 392 458 518 551 578 599 618 629 775 786 805 819 830 832 845 853 871 887 900 909 916 960 979 994 1004 1017 1020 1030 1040 1049 1090 1117 1151 1208 1218 1225 1243 1290 1308 1327 1350 1365 1378 1385 1394 1403 1425 1434 1439 1443 1460 2821 2863 2879 2919 2932 2987 3014 3016 3022 3067 3078 3081 3099 3126 3143", "to_the_nearest_spectators_Å": ["H28–H(l) 2.31", "C11–H(l) 2.62", "H22–H(l) 2.63"], "structure_Å": "Rh1 0.00 0.00 4.70; C2 -3.24 -0.42 5.35; H3 -3.49 0.42 4.69; H4 -3.21 -0.04 6.38; H5 -4.07 -1.15 5.29; C6 -1.95 -1.05 4.95; C7 -1.01 -1.70 5.81; H8 -1.07 -1.75 6.90; C9 0.05 -2.23 5.01; H10 0.92 -2.77 5.37; C11 -0.25 -1.94 3.64; H12 0.33 -2.24 2.77; C13 -1.49 -1.23 3.60; H14 -2.03 -0.93 2.70; C15 1.58 1.07 5.58; H16 2.16 0.61 6.38; C17 0.33 1.73 5.84; H18 -0.08 1.80 6.85; C19 -0.38 2.13 4.66; H20 -1.42 2.43 4.79; C21 0.36 2.83 3.53; H22 0.50 3.89 3.80; H23 -0.25 2.83 2.62; C24 1.71 2.14 3.27; H25 1.78 1.81 2.21; H26 2.56 2.84 3.41; C27 1.90 0.95 4.19; H28 2.74 0.29 3.94; H(l) 2.32 -1.13 2.17; H(l) -1.78 -3.47 2.15; H(l) 2.14 5.14 2.16"}, "notes": ["Rh(MeCp)(chd)* is bound differently on the clean face (C to 1 Rh (×4)), so the two faces' values are of unlike states."], "run_times": ["a search for a fragment's layers with the learned potential PET-MAD (162 atoms): 2,649 s on 16 vCPUs (AMD EPYC).", "anneals by molecular dynamics, and relaxations with a learned potential, and not DFT (118 atoms): 111 s on one shared H100.", "relaxations with a learned potential, and not DFT, 2 runs (118 to 146 atoms): 1 to 2 s each on one shared H100.", "rev-vdW-DF2 relaxation of a slab in our DFT code, 10 runs (118 to 146 atoms): 83 to 3,977 s each on 16 vCPUs (AMD EPYC, Intel Xeon).", "rev-vdW-DF2 single point on a slab in our DFT code, with a search for lower electronic states, 3 runs (118 atoms): 119 to 1,979 s each on 16 vCPUs (AMD EPYC, Intel Xeon).", "a search for a fragment's poses with the learned potential PET-MAD (128 atoms): 1,132 s on 16 vCPUs (AMD EPYC).", "a search for a fragment's poses among spectators with the learned potential PET-MAD (146 atoms): 641 s on 16 vCPUs (Intel Xeon).", "r²SCAN+rVV10 single point on a slab in our DFT code, with a search for lower electronic states, 2 runs (118 to 146 atoms): 511 to 658 s each on 16 vCPUs (AMD EPYC).", "optB88-vdW single point on a slab in our DFT code, with a search for lower electronic states, 2 runs (118 to 146 atoms): 117 to 169 s each on 16 vCPUs (AMD EPYC).", "RPBE single point on a slab in our DFT code, with a search for lower electronic states, 2 runs (118 to 146 atoms): 104 to 123 s each on 16 vCPUs (AMD EPYC).", "a run of our DFT code that needed more memory (146 atoms): 426 s on 16 vCPUs (AMD EPYC).", "rev-vdW-DF2 single point on a slab in our DFT code, with a search for lower electronic states (146 atoms): 670 s on 32 vCPUs (AMD EPYC).", "rev-vdW-DF2 force constants of an adsorbate by finite differences in our DFT code, 5 runs (146 atoms): 1,266 to 2,143 s each on 16 vCPUs (AMD EPYC, Intel Xeon)."]}